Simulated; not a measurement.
{"formula": "Y4C2Te", "space_group": "R-3m", "property": "magnetic ground state among collinear orders", "method": {"name": "r²SCAN+rVV10", "program": "dft", "known_error": "On metals with no moment on V to Ni or in an f shell in our tests, it told rightly whether a magnet has a net moment or is an antiferromagnet in 4 of 7, gave moments to 7 of 18 that have no magnetic order, and made weak magnets' moments several times too large. Its competing phases and elements may have used any of our builds. Put on one zero, their energies agreed within 0.13 meV per atom in nine of ten, but about one magnetic run in fifty ended in another state."}, "notes": ["The polarisation is averaged over about 0.1 eV.", "The values leave out spin–orbit coupling.", "This is the lowest state found from six collinear starts."], "caution": "Some of these results are doubtful; see the notes after them.", "values": {"magnetic_order": "ferromagnetic", "kind_of_order_is_decided_in_this_method": false, "net_moment_μB_per_formula_unit": 0.25, "magnetisation_T": 0.018, "spin_polarisation_at_fermi_level_percent": 9}, "structure": {"cell": {"a": 3.742, "c": 39.645}, "sites": [["Y", "6c", 0, 0, 0.1215], ["Y", "6c", 0, 0, 0.2785], ["C", "6c", 0, 0, 0.4228], ["Te", "3a", 0, 0, 0]], "relaxed_in": "r²SCAN+rVV10", "starting_structure": "a calculated one from the Alexandria database"}, "ground_state": {"method": "r²SCAN+rVV10", "program": "dft", "energy_above_hull_meV_per_atom": 55}, "notes_on_the_results": {"notes": ["Its moments are too faint for the states to be ranked, so the kind of order isn't decided.", "The moment lies between the atoms. DFT often gives a metal weak moments that the real one lacks, so this one's may not be real.", "Its states at the Fermi level have no value with spin–orbit coupling, since the ground state and the further runs with it and without it don't all have the same net moment, which may or may not be the coupling's doing."]}}